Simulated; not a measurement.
{"formula": "Ba2TiSi2O8", "space_group": "P4bm", "property": "point defect", "of": {"defect": "Nb on Ti's site"}, "method": {"name": "r²SCAN supercell at one k-point, searched from several starting structures in PBEsol, corrected for its size, and set against HSE06's band edges", "program": "VASP 6.6.1, with our DFT code for the band edges and the permittivity, and pydefect 0.10.1 for the correction"}, "notes": ["Charges from +1 to −1 were calculated, in a supercell of 52 atoms whose images lie 10.0 Å apart. There, at one mean-value k-point, away from Γ, VASP relaxed eleven defect structures with PBEsol, and then, with r²SCAN, the best at each charge that the defect held. A relaxation stops, often at its first step in the second functional, once it is predicted to gain under 4 meV more in the first or 8 meV in the second, and that gain is counted. One that runs out of steps may have up to 50 meV left. The size correction (after Kumagai and Oba) uses a static permittivity of 8.1 to 16.4 by axis.", "Only the nearest neighbours are listed, so longer bonds may be left out.", "The remaining notes are on the crystal's structure and ground state.", "In a wide-gap oxide of Ti, V, Nb, Ta, Mo or W, the gap in r²SCAN is typically 0 to 15% below the measured edge of absorption, by our tests."], "caution": "Some of these results are doubtful; see the notes after them.", "values": {"stable_charges": null, "transition_levels": null}, "structure": {"cell": {"a": 8.552, "c": 5.214}, "sites": [["Ba", "4c", 0.1731, 0.6731, 0], ["Ti", "2a", 0, 0, 0.4596], ["Si", "4c", 0.3719, 0.8719, 0.4831], ["O", "2a", 0, 0, 0.7833], ["O", "2b", 0.5, 0, 0.3673], ["O", "4c", 0.3736, 0.8736, 0.7884], ["O", "8d", 0.0772, 0.2073, 0.3518]], "relaxed_in": "r²SCAN", "starting_structure": "a measured one from the Crystallography Open Database"}, "ground_state": {"method": "r²SCAN", "program": "our DFT code", "energy_above_hull_meV_per_atom": 0, "magnetic_order": "none"}, "notes_on_the_results": {"notes": ["The band edges are HSE06's, by our DFT code, 5.8 eV apart. Aligned by the mean electrostatic potential, HSE06's valence-band top lies 0.80 eV below r²SCAN's, and its conduction-band bottom 0.70 eV above r²SCAN's, whose gap is 4.36 eV with the supercell's settings. Unless it is said below, a deep level stays put while those edges move, so its depth changes by that edge's shift.", "The defect's levels aren't settled, since at a charge of 0 a run didn't finish or didn't settle.", "The study goes on without counting those runs of the defect, so none of the numbers below is settled. As the Fermi level rises through the gap, the defect's charge goes from +1 to 0, then −1. (+1/0) lies 4.24 eV above the valence-band top and 1.61 eV below the conduction-band bottom. (0/−1) lies 5.81 eV above the valence-band top and 0.04 eV below the conduction-band bottom. A missing state could only deepen the donor level.", "At a charge of +1, it has 5 O at 1.77 to 1.99 Å, where Ti had 5 O at 1.69 to 1.97 Å. At a charge of 0, with one unpaired electron and 87% of the atoms' spin on one Nb, it has 5 O at 1.79 to 2.12 Å, where Ti had 5 O at 1.69 to 1.97 Å. At a charge of −1, it has 5 O at 1.80 to 2.15 Å, where Ti had 5 O at 1.69 to 1.97 Å.", "Formation energy, not settled: −0.49 eV with the Fermi level in mid-gap (−3.41 eV at the valence-band top and 0.79 eV at the conduction-band bottom), under the conditions of growth that favour the defect most, with chemical potentials, counted from the elements at 0 K, of −0.71 eV for Nb and −2.48 eV for Ti, in equilibrium with solid BaNb₈O₁₄ from the Materials Project, solid Ba₉Nb₁₀O₃₀ from the Materials Project, solid Ba₂Si₃O₈ from the Materials Project and solid BaSi₂O₅ from the Materials Project. Where the energy is below zero, the defect would form until it had moved the Fermi level.", "At a charge of 0 the defect can capture a hole from the valence-band top, which frees 4.24 eV. Its luminescence isn't settled, since its levels aren't, so these numbers are only for information. The atoms then move, by 7.3 amu^½ Å in mass-weighted distance, and give 1.40 eV to phonons, so the emission peaks at 2.84 eV. Of that relaxation, 0.50 eV is the correction for the cell's size, mostly for the ions' polarisation beyond it. The motion and its forces are only those within the cell. By the forces that set off that motion, the phonons' mean energy is 79 meV, and so the Huang–Rhys factor is 18. That makes the band 0.78 eV wide at half its height in the cold, and 0.82 eV at 300 K. The two states' parabolas cross 1.4 eV up, which is the classical barrier to capture without light. Any error in HSE06's gap passes into these energies.", "At a charge of 0 at least one starting structure didn't settle, or rearranged the whole cell, and is left out. Where Nb has a partly filled d or f shell, its levels are less sure, since r²SCAN misplaces such a shell. (0/−1) lies inside r²SCAN's own conduction band, and is in the gap only if it really stays put while that edge moves to HSE06's."], "on_the_method": {"known_error": "Twenty donors' levels were 0.15 eV from measured ones on average, but the seven deeper than 0.1 eV were 0.4 off and the worst 1.4; formation energies were 0.5 eV off for Schottky and Frenkel pairs, nearly all in halides, and a like calculation of neutral oxygen vacancies was 0.8 eV off."}}, "run_times": {"this_property": ["Our DFT code, r²SCAN single point (26 atoms, 24 k-points): 9 s on 4 vCPUs (Intel Xeon 6975P-C).", "Our DFT code, HSE06 single point with band energies (26 atoms, 16 k-points, bands at 5 k-points): 2.0 min on 16 vCPUs (AMD EPYC).", "Our DFT code, r²SCAN single point with band energies (26 atoms, 54 k-points, bands at 4 k-points): 25 s on 4 vCPUs (Intel Xeon 6975P-C).", "Our DFT code, r²SCAN DFPT Γ-point phonons, permittivity and Born charges with their ground state (26 atoms, 24 k-points, further k-points of its own for the field's response): 98 s on 16 vCPUs (AMD EPYC).", "pydefect, finite-size charge corrections, 12 runs: 2 s each on 4 vCPUs (AMD EPYC), summing to 24 s.", "Its runs, timed or not, include those on the perfect crystal, and any on an element, but not those behind its hull of competing phases."]}}